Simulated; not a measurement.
{"formula": "CeNp3O8", "space_group": "Cmmm", "property": "magnetic ground state among collinear orders", "method": {"name": "r²SCAN+U (U = 1 eV on Ce and 1 eV on Np)", "program": "dft", "known_error": "Our tests don't give its error for the magnetic order of a compound of Np or Pu, and it can choose the wrong order, or give one to a crystal that really has none."}, "notes": ["The moments are spins alone, and a site's is that within a sphere whose radius is about 0.4 of its atom's shortest bond.", "A label such as Np1 counts that element's sites, in the structure's order.", "The values with spin–orbit coupling rest on a further run, with no atom moved and the spins started along c. All the others leave it out. A small change in an actinide's spin doesn't show that the coupling matters little.", "The moments on neptunium are the spins alone, without the orbital moment, which opposes the spin and is usually as large or larger. The real moments on neptunium, and their order, may be quite different, or they may vanish.", "In our tests on UO₂, CeO₂ and CeF₃, the gap in r²SCAN+U was about 1 to 3 eV too narrow (against the measured gaps in Chen and Kaltsoyannis, J. Phys. Chem. C 126, 11426, 2022; Lukens et al., Chemical Science, 2023; and Itoh et al., Journal of Luminescence, 2009).", "With spin–orbit coupling a gap in r²SCAN+U is usually too narrow, so it needn't be nearer the real one than the gap without."], "caution": "Some of these results are doubtful; see the notes after them.", "values": {"magnetic_order": "ferromagnetic", "kind_of_order_is_decided_in_this_method": true, "net_moment_μB_per_formula_unit": 9.0, "magnetisation_T": 0.65, "site_moments_μB": {"Ce": 0.08, "Np1": 2.68, "Np2": 2.67}, "with_spin_orbit": {"sizes_of_spin_moments_μB": {"Np": 2.54}, "net_spin_moment_μB_per_formula_unit": 8.61}, "without_it_on_the_same_k_points": {"sizes_of_spin_moments_μB": {"Np": 2.68}, "net_spin_moment_μB_per_formula_unit": 9.0}, "list_of_orders": [{"order": "parallel spins", "energy_meV_per_magnetic_atom": 0}, {"order": "spins opposed in half of the Np1–Np2 pairs at 3.85 Å, none of the Np2–Np2 pairs at 3.85 Å and 1/3 at 5.44 Å", "energy_meV_per_magnetic_atom": 3.5}, {"order": "spins opposed in 1/4 of the Np1–Np2 pairs at 3.85 Å, half of the Np2–Np2 pairs at 3.85 Å and 1/3 at 5.44 Å", "energy_meV_per_magnetic_atom": 3.8}, {"order": "spins opposed in all of the Np1–Np2 pairs at 3.85 Å, none of the Np2–Np2 pairs at 3.85 Å and none at 5.44 Å", "energy_meV_per_magnetic_atom": 5.4}]}, "structure": {"cell": {"a": 7.687, "b": 10.875, "c": 3.848}, "sites": [["Ce", "2a", 0, 0, 0], ["Np", "2b", 0.5, 0, 0], ["Np", "4f", 0.25, 0.25, 0.5], ["O", "4j", 0, 0.126, 0.5], ["O", "4j", 0, 0.3752, 0.5], ["O", "8p", 0.2488, 0.3746, 0]], "relaxed_in": "r²SCAN+U (U = 1 eV on Ce and 1 eV on Np)", "starting_structure": "a calculated one, made by putting other elements into a structure from the Materials Project or the Crystallography Open Database and relaxing it with the learned potential PET-OMat"}, "ground_state": {"method": "r²SCAN+U", "program": "dft", "energy_above_hull_meV_per_atom": 0}, "notes_on_the_results": {"notes": ["By their coarse meshes of k-points, the list's energies can be several meV off.", "This is the lowest state found from 11 collinear starts. The list's distances and energies, per Np, are from rougher runs with fewer k-points, on the structure relaxed from parallel spins. With the full k-points, and relaxed only where that promised a gain, the best other state lies 3.4 meV per Np higher. The list leaves out further states, from +4.1 up.", "The electrons with a U may settle in several states, and this is the lowest that a search found in this cell."]}}